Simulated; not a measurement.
{"reaction": "InCl2(dmae) → InCl2 + dmae", "what": "Loss of dmae from dichloro(2-dimethylaminoethoxo)indium as a radical, in the gas", "ligands": {"dmae": "2-dimethylaminoethoxo"}, "about": "Each species is calculated as one uncharged molecule in vacuum, in its lowest form found, whatever its form in a real solid, liquid or vapour. Molecules are chosen to fill series, and some have never been made.", "series": ["Loss of dmae from MCl2(dmae) as a radical, in the gas", "Loss of X from InCl2X as a radical, in the gas", "Loss of dmae from In(dmae)Z2 as a radical, in the gas"], "method": {"program": "The DFT code, in Gaussian basis sets, with all electrons and scalar relativity (X2C).", "structures": "Shapes, conformers and spins were searched with the learned potential OrbMol-v2. The lowest few of each spin were then relaxed in PBE0-D3(BJ), which also gave the harmonic vibrations. That used x2c-TZVPPall on C and H, and the energies' basis on other atoms.", "energies": "Single points on those structures, each with a search for lower electronic states, in x2c-TZVPPall (quadruple zeta from K on) with added diffuse functions, and with no counterpoise correction. Open shells are unrestricted, and so is a singlet where that lowers it. Each species has the spin that is lowest in ωB97M-V, which is the main method. ωB97M(2) is a double hybrid.", "CCSD(T)": "On restricted Hartree–Fock orbitals, in x2c-TZVPPall, plus MP2's change on going to x2c-QZVPPall with added diffuse functions. Hf to Hg instead have cc-pwCVTZ-PP and cc-pwCVQZ-PP, with core potentials. The valence is correlated, with any shells just under it, and the rest is frozen. It isn't extrapolated to a complete basis.", "thermal_terms": "An ideal gas at 1 bar, of rigid rotors with PBE0-D3(BJ)'s unscaled harmonic vibrations. The entropy of modes under about 100 cm⁻¹ is damped by Grimme's formula. Only one conformer counts, so entropies and free energies of floppy molecules are rough. All the methods share these terms, and the spin–orbit shift.", "charges_and_bond_orders": "Intrinsic charges and spin populations come from the DFT code's own form of intrinsic atomic orbitals, and bond orders are Wiberg–Mayer indices in similar orbitals.", "spin_orbit_coupling": "Its shift is that of self-consistent two-component PBE0, in a triple-zeta basis with spin–orbit core potentials on heavy atoms. A light degenerate radical has its first-order lowering instead, and a free F, Cl or Br atom has its hydride's shift plus that lowering (an atom's from the DFT code's built-in PBE atom)."}, "check_against_measurements": "This reaction counts as unchecked, as the check had too few cases like it. On 36 measured main-group bond enthalpies (nearly all to H, halogens or alkyls, and none of them to Ga or In), ωB97M-V is off by a mean of 10 kJ/mol (3.1%), and passes the marks that were set beforehand.", "check_of_the_search": "Of 139 random reactions that were searched again, with 2.5 times the effort and other random starts, 0 of 263 species and 2 of 32 saddles came out over 4 kJ/mol lower. The largest fall in a barrier was 41 kJ/mol (13%). The reaction enthalpies moved by a mean of 0.1 kJ/mol (0.04%). That leaves out 1 whose repeat hadn't ended.", "products_less_reactants": {"enthalpy_at_298_K_kJ_per_mol": {"ωB97M-V": 391.3, "PBE0-D3(BJ)": 357.7, "r²SCAN-D4": 343.9, "ωB97M(2)": 403.1, "CCSD(T)": 408.4}, "agreement": "The 5 values agree on its sign. They span 65 kJ/mol, or 16% of ωB97M-V's.", "its_parts_kJ_per_mol": {"ωB97M-V electronic energy": 404.5, "spin–orbit shift": 0.0, "PBE0-D3(BJ) zero-point energy": -14.5, "heating to 298 K": 1.4}, "PBE0-D3(BJ)_entropy_at_298_K_J_per_mol_K": 205, "ωB97M-V_Gibbs_energy_at_1_bar_kJ_per_mol": {"298 K": 330, "500 K": 287, "700 K": 244}, "D3(BJ)_dispersion's_part_of_PBE0's_value_kJ_per_mol": 19.7}, "the_broken_bond_in_PBE0-D3(BJ)": {"ligand": "dmae", "binds": "by 2 of its 2 possible donor atoms", "distances_Å": {"In–O": 2.012, "In–N": 2.297}, "sum_of_those_bonds'_orders": 1.02, "ligand's_intrinsic_charge_e": -0.25, "ligand's_Bader_charge_e": -0.5, "electronic_energy_to_part_the_unrelaxed_fragments_kJ_per_mol": 402, "their_relaxation_afterwards_kJ_per_mol": {"the rest": -1, "the ligand": -32}}, "ceilings_on_the_rate": {"method": "A rough ceiling, as no path was searched: the equilibrium constant, times the rate at which the two products would rejoin if every collision of hard spheres 5 Å across did so, and at most kT/h. A barrier to rejoining, a change of spin or the need to line up makes the real rate lower, perhaps by powers of ten. It's the forward rate alone, in the high-pressure limit, so a small molecule at a reactor's pressure can be far slower, and a surface far faster. The rates aren't checked against measurements, and an error of 10 kJ/mol changes one 8-fold at 300 °C. The methods share their entropies, whose error can be tenfold too, and isn't in the spread.", "200 °C": {"log10_of_the_rate_per_s": {"ωB97M-V": -22.6, "PBE0-D3(BJ)": -18.9, "r²SCAN-D4": -17.4, "ωB97M(2)": -23.9, "CCSD(T)": -24.5}, "spread_across_methods_in_powers_of_ten": 7.1, "in_ωB97M-V": {"set_by": "the products' parting", "ΔH_kJ_per_mol": 390, "log10_of_the_prefactor_of_exp(−ΔH/RT)_per_s": 20.4}}, "300 °C": {"log10_of_the_rate_per_s": {"ωB97M-V": -15.1, "PBE0-D3(BJ)": -12.0, "r²SCAN-D4": -10.8, "ωB97M(2)": -16.1, "CCSD(T)": -16.6}, "spread_across_methods_in_powers_of_ten": 5.9, "in_ωB97M-V": {"set_by": "the products' parting", "ΔH_kJ_per_mol": 389, "log10_of_the_prefactor_of_exp(−ΔH/RT)_per_s": 20.4}}, "400 °C": {"log10_of_the_rate_per_s": {"ωB97M-V": -9.8, "PBE0-D3(BJ)": -7.2, "r²SCAN-D4": -6.1, "ωB97M(2)": -10.7, "CCSD(T)": -11.1}, "spread_across_methods_in_powers_of_ten": 5.0, "in_ωB97M-V": {"set_by": "the products' parting", "ΔH_kJ_per_mol": 388, "log10_of_the_prefactor_of_exp(−ΔH/RT)_per_s": 20.3}}}, "species": [{"species": "InCl2(dmae)", "name": "dichloro(2-dimethylaminoethoxo)indium", "formula": "C4H10Cl2InNO", "spin": "singlet", "starts_relaxed": {"by the learned potential": 24, "by DFT, until clearly higher": 1}, "in_PBE0-D3(BJ)": {"bonds_to_the_centre": [{"ligand": "Cl", "count": 2, "distances_Å": {"In–Cl": 2.331}, "bond_order": 0.85, "relaxed_force_constant_N_per_m": 196, "ligand's_intrinsic_charge_e": -0.41}, {"ligand": "dmae", "count": 1, "binds": "by 2 of its 2 possible donor atoms", "distances_Å": {"In–O": 2.012, "In–N": 2.297}, "sum_of_those_bonds'_orders": 1.02, "ligand's_intrinsic_charge_e": -0.25}], "angles_degrees": {"Cl–In–Cl": [117], "Cl–In–N": [105, 106], "Cl–In–O": [117, 120], "N–In–O": [83]}, "centre's_charge_e": {"intrinsic": 1.07, "Bader": 1.72}, "dipole_moment_D": 6.44, "highest_filled_level_eV": -7.52, "orbital_gap_eV": 6.16, "zero_point_energy_kJ_per_mol": 387.3, "entropy_at_298_K_J_per_mol_K": 462, "strongest_harmonic_infrared_bands_[cm⁻¹,km/mol]": [[365, 70], [1141, 120], [1496, 40], [2967, 72], [3033, 131]], "atoms_Å": "In 0.000 0.000 0.000; Cl -1.868 0.710 1.200; Cl 2.069 0.838 0.681; O -0.184 -0.545 -1.928; C -0.242 -1.924 -2.100; C 0.540 -2.681 -1.032; N 0.131 -2.270 0.326; C 1.127 -2.663 1.323; C -1.183 -2.813 0.679; H -1.284 -2.282 -2.121; H 0.196 -2.193 -3.069; H 0.424 -3.765 -1.145; H 1.600 -2.434 -1.133; H 1.242 -3.752 1.345; H 0.810 -2.322 2.309; H 2.085 -2.202 1.088; H -1.480 -2.440 1.658; H -1.930 -2.495 -0.046; H -1.148 -3.908 0.700"}}, {"species": "InCl2", "name": "indium dichloride", "formula": "Cl2In", "spin": "doublet", "⟨S²⟩_in_ωB97M-V": 0.755, "starts_relaxed": {"by the learned potential": 8, "by DFT, until clearly higher": 3}, "in_PBE0-D3(BJ)": {"bonds_to_the_centre": [{"ligand": "Cl", "count": 2, "distances_Å": {"In–Cl": 2.352}, "bond_order": 0.95, "relaxed_force_constant_N_per_m": 178, "ligand's_intrinsic_charge_e": -0.36}], "angles_degrees": {"Cl–In–Cl": [119]}, "centre's_charge_e": {"intrinsic": 0.72, "Bader": 1.12}, "centre's_intrinsic_spin_population": 0.67, "dipole_moment_D": 2.57, "highest_filled_level_eV": -7.11, "orbital_gap_eV": 2.65, "zero_point_energy_kJ_per_mol": 4.5, "entropy_at_298_K_J_per_mol_K": 312, "strongest_harmonic_infrared_bands_[cm⁻¹,km/mol]": [[320, 19], [349, 82]], "atoms_Å": "In 0.000 0.000 0.000; Cl -2.211 -0.617 0.513; Cl 1.285 -1.389 -1.397"}}, {"species": "dmae", "name": "2-dimethylaminoethoxyl radical", "formula": "C4H10NO", "smiles": "CN(C)CC[O]", "spin": "doublet", "⟨S²⟩_in_ωB97M-V": 0.758}], "run_times": ["search over shapes, conformers and spins, with the learned potential OrbMol-v2, 3 runs (3 to 19 atoms): 12 to 84 s each on 4 vCPUs (AMD EPYC).", "PBE0-D3(BJ) relaxations and vibrations, in the DFT code (19 atoms): 273 s on 8 vCPUs (AMD EPYC).", "single points in four functionals, with PBE0's charges and bond orders, in the DFT code (19 atoms): 169 s on 8 vCPUs (AMD EPYC).", "PBE0-D3(BJ) relaxations and vibrations, in the DFT code, 2 runs (3 to 16 atoms): 90 to 102 s each on 4 vCPUs (AMD EPYC).", "single points in four functionals, with PBE0's charges and bond orders, in the DFT code, 2 runs (3 to 16 atoms): 43 to 119 s each on 4 vCPUs (AMD EPYC).", "PBE0 single points without and with spin–orbit coupling, in the DFT code (19 atoms): 24 s on 8 vCPUs (AMD EPYC).", "CCSD(T) in a triple-zeta basis, and MP2 in a quadruple-zeta one, in the DFT code (19 atoms): 498 s on 32 vCPUs (AMD EPYC).", "PBE0 single points without and with spin–orbit coupling, in the DFT code, 2 runs (3 to 16 atoms): 23 to 62 s each on 4 vCPUs (AMD EPYC).", "CCSD(T) in a triple-zeta basis, and MP2 in a quadruple-zeta one, in the DFT code (3 atoms): 14 s on 8 vCPUs (AMD EPYC).", "CCSD(T) in a triple-zeta basis, and MP2 in a quadruple-zeta one, in the DFT code (16 atoms): 837 s on 16 vCPUs (AMD EPYC).", "PBE0-D3(BJ) single points of the two unrelaxed fragments, in the DFT code (16 atoms): 16 s on 8 vCPUs (AMD EPYC)."]}